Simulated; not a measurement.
{"formula": "Ra2CeReO6", "space_group": "Fm-3m", "property": "effective masses", "method": {"name": "r²SCAN+U without spin–orbit coupling or phonons, as the bare bands' conductivity masses, averaged over each edge's carriers at 300 K", "program": "The DFT code and BoltzTraP2 26.3.1", "known_error": "We have no test on magnets or on bands as narrow as its electrons', whose masses depend strongly on the functional and the U, and whose real carriers often hop as small polarons."}, "notes": ["The distance to the next band is the least at one k-point, among the states within 0.1 eV of the edge.", "The masses are averaged over magnetic domains.", "Spin–orbit coupling on its heavy atoms can change the masses markedly.", "The moments are held in their order, which a real crystal may have lost at 300 K. Another order, even of nearly the same energy, can halve or double a heavy mass.", "These masses can depend strongly on the U, and with the same U two codes differed by a quarter in one of our tests. Real carriers in such a crystal may hop as small polarons, which are left out.", "The remaining notes are on the crystal's structure and ground state.", "Nearly all the compounds of Ra from which the hull is built are copies of like elements' compounds, so a missing competing phase is likelier than usual.", "The ground state's two gaps alone don't show whether spin–orbit coupling has inverted the bands.", "The magnetic orders were compared without spin–orbit coupling, which is strong on Re, and can change which is lowest.", "r²SCAN+U can choose the wrong magnetic order, or give one to a crystal that really has none."], "caution": "Some of these results are doubtful; see the notes after them.", "structure": {"cell": {"a": 8.573}, "sites": [["Ra", "8c", 0.25, 0.25, 0.25], ["Ce", "4a", 0, 0, 0], ["Re", "4b", 0.5, 0.5, 0.5], ["O", "24e", 0.265, 0, 0]], "relaxed_in": "r²SCAN+U (U = 1 eV on Ce)", "starting_structure": "a guess, made by putting other elements into another crystal's structure, with its cell estimated from like compounds, by learned potentials and a fit to DFT's volumes"}, "values": {"electron_mass_mₑ": 5.9, "electron_density_of_states_mass_mₑ": 7.6, "effective_density_of_conduction_states_at_300_K_per_cm3": 5.3e+20, "distance_to_the_next_conduction_band_of_its_spin_eV": 0.06, "hole_mass_mₑ": 0.95, "hole_density_of_states_mass_mₑ": 1.9, "effective_density_of_valence_states_at_300_K_per_cm3": 6.6e+19, "distance_to_the_next_valence_band_of_its_spin_eV": 0.48}, "ground_state": {"method": "r²SCAN+U", "program": "dft", "energy_above_hull_meV_per_atom": 0, "magnetic_order": "antiferromagnetic"}, "notes_on_the_results": {"notes": ["The gap of these bands, 0.25 eV, is well under HSE06's, 1.26, but HSE06 can overstate the gaps of such compounds, so either may be the nearer.", "The real crystal may be a metal, without these band edges.", "The conduction band may be cerium's 4f, which r²SCAN misplaces.", "The magnetic cell is twice as large as the crystal's primitive cell. That folds the bands, so the next band can be the same one, brought from another wavevector.", "The remaining notes are on the crystal's structure and ground state.", "The crystal has moments on Re, which has no U, and in our tests on such compounds so narrow a gap in r²SCAN+U was typically a seventh of HSE06's."]}, "run_times": {"this_property": ["r²SCAN+U single point with band energies, 5 runs (20 atoms, 108 k-points, spin-polarised): from 34 s (bands at 175 k-points) to 2.0 min (bands at 320 k-points) on 16 vCPUs, summing to 5.5 min.", "BoltzTraP2, band interpolation and Boltzmann transport (20 atoms, 22 bands, 269 irreducible k-points): 6 s on 4 vCPUs (AMD EPYC).", "Together these used 88 vCPU-minutes."]}}